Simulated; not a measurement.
{"formula": "Sr3Cu4Ge4", "space_group": "Immm", "property": "Bader charges", "method": {"name": "r²SCAN, with Bader's analysis of the density", "program": "our DFT code", "known_error": "In our tests on over 100 crystals, our DFT code's and VASP's mean charges of an element differed by 0.01 e in the median, and by about 0.3 e at most, in perchlorates, where our DFT code's match a calculation with all the electrons."}, "notes": ["Sites are numbered by element in the order of the structure's list, and are given only where an element's atoms differ by 0.05 e or more.", "A Bader charge is not an oxidation state: in a salt it's usually smaller, and in an alloy it also counts how the atoms share the space.", "Our own script averages the atoms' charges, and gives any maximum of the density on a bond between two like atoms of a non-metal or metalloid to those atoms.", "Electrons between the atoms, as in an electride, count as an atom's unless the density has a maximum there."], "structure": {"cell": {"a": 4.28, "b": 4.39, "c": 24.426}, "sites": [["Sr", "2a", 0, 0, 0], ["Sr", "4j", 0.5, 0, 0.1508], ["Cu", "4i", 0, 0, 0.2493], ["Cu", "4j", 0.5, 0, 0.4012], ["Ge", "4i", 0, 0, 0.4486], ["Ge", "4j", 0.5, 0, 0.3006]], "relaxed_in": "r²SCAN", "starting_structure": "a calculated one from the Open Quantum Materials Database"}, "values": {"mean_charges_e": {"Sr": 1.38, "Cu": -0.29, "Ge": -0.74}, "charges_of_unlike_sites_e": {"Cu1": -0.18, "Cu2": -0.41, "Ge1": -0.86, "Ge2": -0.63}, "mean_basin_volumes_Å3": {"Sr": 18.8, "Cu": 18.2, "Ge": 25.0}}, "ground_state": {"method": "r²SCAN", "program": "our DFT code", "energy_above_hull_meV_per_atom": 30, "magnetic_order": "none"}, "run_times": {"this_property": ["Our DFT code, r²SCAN single point with Bader charges (11 atoms, 400 k-points): 56 s on 4 vCPUs (AMD EPYC)."]}}